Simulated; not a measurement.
{"formula": "ZnBe2S3", "space_group": "Fdd2", "property": "point defect", "of": {"defect": "Be on Zn's site"}, "method": {"name": "r²SCAN supercell at one k-point, searched from several starting structures in PBEsol, corrected for its size, and set against HSE06's band edges", "program": "VASP 6.6.1, with our DFT code for the band edges and the permittivity, and pydefect 0.10.1 for the correction"}, "notes": ["Charges from +2 to −2 were calculated, in a supercell of 72 atoms whose images lie 10.0 Å apart. There, at one mean-value k-point, away from Γ, VASP relaxed 17 defect structures with PBEsol, and then, with r²SCAN, the best at each charge that the defect held. A relaxation stops, often at its first step in the second functional, once it is predicted to gain under 4 meV more in the first or 8 meV in the second, and that gain is counted. One that runs out of steps may have up to 50 meV left. The size correction (after Kumagai and Oba) uses a static permittivity of 7.7 to 7.8 by axis.", "An electron that might trap itself beside it wasn't sought. Only the nearest neighbours are listed, so longer bonds may be left out. HSE06 often makes so wide a gap too narrow, by a few tenths of an eV or, in the widest, by over 2 eV, so levels may lie further from one edge or both than is given, and one just inside the true gap may be missed. The edges' error also passes into the formation energies of charged states, and of those with a shallow or localised carrier.", "The remaining notes are on the crystal's structure and ground state.", "The gap in r²SCAN is typically 20 to 30% too narrow, by our tests."], "structure": {"cell": {"a": 7.148, "b": 21.424, "c": 10.031}, "sites": [["Zn", "16b", 0.0017, 0.1696, 0], ["Be", "8a", 0, 0, 0.0005], ["Be", "8a", 0, 0, 0.4999], ["Be", "16b", 0.0009, 0.1656, 0.4991], ["S", "16b", 0.0018, 0.2576, 0.1332], ["S", "16b", 0.0161, 0.4212, 0.6233], ["S", "16b", 0.0162, 0.0825, 0.6174]], "relaxed_in": "r²SCAN", "starting_structure": "a calculated one from the Alexandria database"}, "values": {"host_band_gap_eV": 4.1, "stable_charges": [0], "transition_levels": [], "formation_energy_with_fermi_level_at_valence_band_top_eV": {"+2": 0.82, "0": 0.02, "-2": 8.76}, "formation_energy_with_fermi_level_in_mid_gap_eV": 0.02, "growth_for_these_energies": {"favours_the_defect": "most", "chemical_potentials_from_elements_at_0_K_eV": {"Be": -0.48, "Zn": 0.0}, "in_equilibrium_with": ["the phases into which the crystal would decompose, in its place", "solid BeS from the Materials Project", "solid ZnS from the Materials Project"]}}, "ground_state": {"method": "r²SCAN", "program": "our DFT code", "energy_above_hull_meV_per_atom": 19, "magnetic_order": "none"}, "notes_on_the_results": {"notes": ["Aligned by the mean electrostatic potential, HSE06's valence-band top lies 0.46 eV below r²SCAN's, and its conduction-band bottom 0.09 eV above r²SCAN's, whose gap is 3.56 eV with the supercell's settings. Unless it is said below, a deep level stays put while those edges move, so its depth changes by that edge's shift.", "The defect is neutral at every Fermi level, with no level in the gap. No positive state was found to be stable in the gap (though the crossing (+2/0) lies only 0.40 eV inside the valence band). No negative state was found to be stable in the gap (though the crossing (0/−2) lies only 0.27 eV inside the conduction band).", "At a charge of 0, it has 4 S at 2.12 to 2.16 Å, where Zn had 4 S at 2.31 Å.", "At a charge of −2 it or the atoms near it can rearrange, but the best such structure that was found misses being stable by 0.55 eV where it comes nearest: it has 3 S at 2.08 to 2.11 Å and 3 Be at 2.28 Å, where Zn had 4 S at 2.31 Å (of which 1 S is now 2.94 Å away), and lies 0.7 Å off the site, and 3 Be atoms have moved 0.8 Å towards the defect's site.", "These energies put the crystal 19 meV per atom above its competing phases of other formulas, which is within the functional's error, so it is taken as level with them, which narrows the chemical potentials' range or fixes them."], "on_the_method": {"known_error": "This sort of defect wasn't checked systematically, but donors' levels deeper than 0.1 eV were 0.4 eV from measured ones on average, and anion vacancies' 0.6 eV; formation energies were 0.5 eV off for Schottky and Frenkel pairs, nearly all in halides, and a like calculation of neutral oxygen vacancies was 0.8 eV off."}}, "run_times": {"this_property": ["Our DFT code, r²SCAN single point (24 atoms, 32 k-points): 13 s on 4 vCPUs (Intel Xeon).", "Our DFT code, HSE06 single point with band energies (24 atoms, 15 k-points, bands at 1 k-point): 45 s on 16 vCPUs (AMD EPYC).", "Our DFT code, r²SCAN single point with band energies (24 atoms, 63 k-points, bands at 4 k-points): 18 s on 4 vCPUs (Intel Xeon).", "Our DFT code, r²SCAN DFPT Γ-point phonons, permittivity and Born charges with their ground state (24 atoms, 32 k-points, further k-points of its own for the field's response): 78 s on 16 vCPUs (AMD EPYC).", "pydefect, finite-size charge corrections, 16 runs: 1 to 4 s each on 4 vCPUs, summing to 47 s.", "Its runs, timed or not, include those on the perfect crystal, and any on an element, but not those behind its hull of competing phases."]}}